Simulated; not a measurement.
{"formula": "NbAgZn2", "space_group": "P4/mmm", "property": "electric field gradients and quadrupole couplings", "method": {"name": "r²SCAN", "program": "dft", "known_error": "In our tests on 74 crystals, 83 quadrupole couplings of various elements lay typically 10% from the measured ones, and within 25% four times in five, though small ones can be far off."}, "notes": ["The gradients are for atoms at rest. Vzz is the tensor's principal value of largest size. A coupling is the size of eQVzz/h, for the isotope's tabulated quadrupole moment Q (Stone, IAEA, INDC(NDS)-0833, 2021)."], "caution": "Some of these results are doubtful; see the notes after them.", "values": {"sites": {"Nb": {"Vzz_1e21_V_per_m2": 6.35, "asymmetry": 0.0, "Vzz_axis": "along c", "isotope": "93Nb", "quadrupole_coupling_size_MHz": 49.1, "highest_NQR_line_MHz": 8.19}, "Ag": {"Vzz_1e21_V_per_m2": 2.95, "asymmetry": 0.0}, "Zn": {"Vzz_1e21_V_per_m2": -1.71, "asymmetry": 0.0, "isotope": "67Zn", "quadrupole_coupling_size_MHz": 5.05, "highest_NQR_line_MHz": 1.51}}}, "structure": {"cell": {"a": 2.855, "c": 7.703}, "sites": [["Nb", "1a", 0, 0, 0], ["Ag", "1b", 0, 0, 0.5], ["Zn", "2h", 0.5, 0.5, 0.2562]], "relaxed_in": "r²SCAN", "starting_structure": "a calculated one from the Alexandria database"}, "ground_state": {"method": "r²SCAN", "program": "dft", "energy_above_hull_meV_per_atom": 86, "magnetic_order": "none"}, "notes_on_the_results": {"notes": ["By Löwdin's projections, Nb's d orbitals hold 4.83 electrons, and dxy + dx²−y² − (dxz + dyz)/2 − dz² is +0.08, with z along the axis of Vzz. These counts move charge from anions to cations, so they compare only between sites with like neighbours, and to about 0.03 electron. A positive imbalance makes Vzz more positive, but uneven p orbitals, which aren't counted, often outweigh it.", "At Ag and Zn, a coarser mesh of k-points may change the gradient by up to a quarter, or by 0.04 × 10²¹ V/m² where it is small."]}, "run_times": {"this_property": ["r²SCAN single point with electric field gradients (4 atoms, 15,680 k-points): 12 s on 16 vCPUs (AMD EPYC).", "r²SCAN single point with electric field gradients (4 atoms, 6,174 k-points): 42 s on 4 vCPUs (Intel Xeon).", "r²SCAN single point (4 atoms, 3,380 k-points): 41 s on 4 vCPUs (Intel Xeon).", "Together these used 8.7 vCPU-minutes."]}}